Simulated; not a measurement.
{"formula": "AgIn4Sn4", "space_group": "I-42m", "property": "orbital make-up of the electronic states", "method": {"name": "r²SCAN, with Löwdin's projections of the states", "program": "our DFT code", "known_error": "In our tests on 61 crystals, our DFT code and VASP agreed within 0.05 eV on a centre and 1 point on a share nine times in ten, but another choice of orbitals often changes a share by 10 to 60% of itself, and typically moves a centre by 0.1 eV, or by 0.3 for an early metal's d and 0.7 for a metal's p."}, "notes": ["Our DFT code projects the states on free atoms' orbitals, made orthogonal by Löwdin's method, and our own script averages over energy, so counts and shares are approximate.", "A shell's centre is the mean energy of the middle 80% of its filled states, over all its element's atoms, and its marks are the means around their 10% and 90% points. Its count includes its share of the bonds, so a formally empty shell has one too.", "Energies are from the Fermi level, and states are counted down to −12 eV, or −17 for In 5s, In 5p, Sn 5s and Sn 5p. A shell may have gaps between its marks, so its centre is a mean and needn't be a level. Weight in a distant band can pull a mark far out, and the centre too.", "Densities of states are of both spins, and are converged to about 5%, except beside narrow peaks and in dips. Those at the Fermi level are averaged over about 0.1 eV, so beside a steep edge they take in its tail.", "The rest of the states lies in shells that aren't named, such as most elements' outer s, or in no orbital, as between the atoms. Most metals' empty p shells aren't projected on, so their neighbours' counts and shares take in part of that weight.", "These states are calculated without spin–orbit coupling, which would split In 5p and Sn 5p.", "The remaining notes are on the crystal's structure and ground state.", "r²SCAN puts grey tin, the reference for Sn, about 0.1 eV per atom too far below white tin, the metal (against the real difference in Mehl et al., arXiv:2010.07168). So a metal's formation energy can be about 0.1 eV too high for each Sn atom, as our fit to measured intermetallics also finds, with a wide scatter. That changes its energy above the hull only where elemental Sn is a competing phase."], "caution": "The crystal's structure or ground state is in some doubt; see the notes after the results.", "structure": {"cell": {"a": 6.301, "c": 12.381}, "sites": [["Ag", "2a", 0, 0, 0], ["In", "8i", 0.2346, 0.2346, 0.3712], ["Sn", "8i", 0.2625, 0.2625, 0.1301]], "relaxed_in": "r²SCAN", "starting_structure": "a calculated one from the Alexandria database"}, "values": {"filled_shells": {"Ag 4d": {"electrons_per_atom": 9.7, "centre_eV": -5.76, "lower_mark_eV": -6.4, "upper_mark_eV": -4.6}, "In 5s": {"electrons_per_atom": 1.3, "centre_eV": -5.22, "lower_mark_eV": -8.9, "upper_mark_eV": -1.6}, "In 5p": {"electrons_per_atom": 1.9, "centre_eV": -3.42, "lower_mark_eV": -8.4, "upper_mark_eV": -0.5}, "Sn 5s": {"electrons_per_atom": 1.5, "centre_eV": -6.99, "lower_mark_eV": -9.3, "upper_mark_eV": -2.4}, "Sn 5p": {"electrons_per_atom": 2.5, "centre_eV": -2.69, "lower_mark_eV": -6.5, "upper_mark_eV": -0.4}}, "states_at_the_fermi_level_per_eV_per_atom": 0.5, "mean_states_per_eV_per_atom_in_ranges_from_the_fermi_level": {"−1.5 to 0 eV": 0.5, "−0.3 to 0 eV": 0.51, "0 to 0.3 eV": 0.44, "0 to 1.5 eV": 0.44}, "shares_at_the_fermi_level_percent": {"Sn 5p": 52, "In 5p": 31, "In 5s": 8, "Sn 5s": 5, "Ag 4d": 1, "the rest": 3}, "states_at_the_fermi_level_per_eV_per_atom_of_its_element": {"Ag 4d": 0.066, "In 5s": 0.087, "In 5p": 0.35, "Sn 5s": 0.055, "Sn 5p": 0.58}}, "ground_state": {"method": "r²SCAN", "program": "our DFT code", "energy_above_hull_meV_per_atom": 104, "magnetic_order": "none"}, "notes_on_the_results": {"notes": ["Within 1.5 eV of the Fermi level the density of states, per eV and atom and averaged over about 0.1 eV, is highest (0.54) at the lower end of that range. Within 1.5 eV of the Fermi level it is lowest (0.36) at +0.85 eV.", "The remaining notes are on the crystal's structure and ground state.", "The crystal's relaxation moved far from the starting structure."]}, "run_times": {"this_property": ["Our DFT code, r²SCAN single point with density of states (9 atoms, 7×7×7 k-mesh, 12×12×12 k-mesh for the density of states): 94 s on 16 vCPUs (Intel Xeon)."]}}